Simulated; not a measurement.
{"formula": "K2YScS4", "space_group": "P2/m", "property": "relaxed structure and formation energy", "method": {"name": "r²SCAN", "program": "dft", "known_error": "On compounds other than oxides and halides in our tests, it missed measured formation enthalpies by 0.06 eV per atom and volumes by 1.6% on average. Its competing phases and elements may have used any of our builds. Put on one zero, their energies agreed within 0.13 meV per atom in nine of ten, but about one magnetic run in fifty ended in another state."}, "notes": ["A learned potential took the relaxation's first steps, and DFT finished it. No distortion of lower symmetry was looked for, except any that an order of spins or orbitals brings, so the crystal may be unstable against one.", "The hull is built from a list of measured and predicted phases of these elements, in the same method. Most of those were relaxed by a learned potential and then loosely by DFT, which in a few left the potential's cell as it was.", "In our tests the cohesive energies of 22 transition metals missed by 0.4 eV per atom on average, and a compound carries its elements' errors in proportion.", "A label such as K1 counts that element's sites, in the structure's order.", "Our list of phases has no other structure of this formula, so none was compared.", "The gap in r²SCAN is typically 20 to 30% too narrow, by our tests."], "structure": {"cell": {"a": 6.819, "b": 3.937, "c": 7.634, "beta": 107.31}, "sites": [["K", "1a", 0, 0, 0], ["K", "1e", 0.5, 0.5, 0], ["Y", "1f", 0, 0.5, 0.5], ["Sc", "1g", 0.5, 0, 0.5], ["S", "2m", 0.2449, 0, 0.7003], ["S", "2n", 0.2789, 0.5, 0.3047]], "relaxed_in": "r²SCAN", "before_relaxation": {"source": "a calculated one from the Alexandria database", "space_group": "P2/m", "cell": {"a": 6.844, "b": 3.954, "c": 7.681, "beta": 107.26}, "sites": [["K", "1a", 0, 0, 0], ["K", "1e", 0.5, 0.5, 0], ["Y", "1f", 0, 0.5, 0.5], ["Sc", "1g", 0.5, 0, 0.5], ["S", "2m", 0.2447, 0, 0.6996], ["S", "2n", 0.2794, 0.5, 0.3056]]}}, "values": {"formation_energy_eV_per_atom": -2.099, "energy_above_hull_meV_per_atom": 12, "cohesive_energy_eV_per_atom": 4.81, "band_gap_eV": 2.33, "gap_is_direct": false, "least_direct_gap_eV": 2.35, "density_g_per_cm3": 2.89, "volume_Å3_per_atom": 24.46, "magnetic_order": "none", "dimensions_of_bonding": 3, "is_polar": false, "nearest_neighbours_Å": {"Sc–S": 2.64, "Y–S": 2.74, "K–S": 3.13}, "neighbours": {"K1": "6 S (4 at 3.20 and 2 at 3.21 Å) [KS₆ octahedron, angles 76 to 104°]", "K2": "6 S at 3.13 Å [KS₆ octahedron, angles 75 to 105°]", "Y": "6 S at 2.74 Å [YS₆ octahedron, angles 84 to 96°]", "Sc": "6 S (2 at 2.64 and 4 at 2.65 Å) [ScS₆ octahedron, angles 84 to 96°]", "S1": "1 Sc at 2.64 Å, 2 Y at 2.74 Å and 3 K (2 at 3.13 and 1 at 3.21 Å)", "S2": "2 Sc at 2.65 Å, 1 Y at 2.74 Å and 3 K (1 at 3.13 and 2 at 3.20 Å)"}, "shortest_distances_of_other_pairs_Å": {"K–K": 3.94, "Y–Sc": 3.94, "Y–Y": 3.94, "Sc–Sc": 3.94}, "lowest_mixture_of_other_formulas": [{"formula": "KScS2", "space_group": "R-3m", "share_of_atoms": 0.5, "formation_energy_eV_per_atom": -2.033}, {"formula": "KYS2", "space_group": "R-3m", "share_of_atoms": 0.5, "formation_energy_eV_per_atom": -2.189, "structure_is_from": "the Materials Project"}], "energy_above_that_mixture_meV_per_atom": 12}, "notes_on_the_results": {"notes": ["Through its 6 S, Y shares edges with 2 Y and 4 Sc. Through its 6 S, Sc shares edges with 4 Y and 2 Sc. That count leaves out K.", "The formation energy is relative to bcc K, hcp Y (ferromagnetic in r²SCAN, unlike the real metal; the moments lower that metal by about 40 meV per Y atom), hcp Sc (ferromagnetic in r²SCAN, unlike the real metal; the moments lower that metal by about 40 meV per Sc atom) and orthorhombic S₈.", "No moments survive from a start with parallel spins.", "The band gap is indirect, from Γ to the zone-boundary point k = (0.5, 0.5, −0.5). The least direct gap lies at Γ. Here k is in the reciprocal axes of the conventional cell."]}, "run_times": {"relaxation_and_ground_state": ["The learned potential PET-MAD, first guess at the structure, which DFT may not use (8 atoms): 13 s on 4 vCPUs (AMD EPYC).", "r²SCAN single point, 2 runs (8 atoms): 21 s (50 k-points, spin-polarised) and 21 s (200 k-points) on 4 vCPUs (Intel Xeon).", "r²SCAN relaxation (8 atoms, 50 k-points, 4 steps): 14 s on 4 vCPUs (Intel Xeon).", "r²SCAN single point with band energies, 2 runs (8 atoms, 50 k-points): 9 s (bands at 10 k-points) and 23 s (bands at 116 k-points) on 4 vCPUs (Intel Xeon).", "Together these used 6.7 vCPU-minutes."]}}